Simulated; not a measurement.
{"formula": "Nd2AlO3N", "space_group": "I4mm", "property": "effective masses", "method": {"name": "r²SCAN without spin–orbit coupling or phonons, as the bare bands' conductivity masses, averaged over each edge's carriers at 300 K", "program": "Our DFT code and BoltzTraP2 26.3.1", "known_error": "We have no test with 4f electrons in the core, and in our tests against HSE06 with spin–orbit coupling, r²SCAN's mean masses were 8% off for the electrons of 12 semiconductors and 13% off for the holes of nine, which were mostly too light."}, "notes": ["A carrier's mass is the harmonic mean over directions.", "The distance to the next band is the least at one k-point, among the states within 0.1 eV of the edge.", "Real 4f levels, which are left out, can lie within the gap, and then take the place of a band edge.", "Coordinates of k are in the reciprocal axes of the conventional cell.", "The remaining notes are on the crystal's structure and ground state.", "Nd is calculated as trivalent, with its 4f electrons held in the core, so their moment and levels are left out. Its PAW file is pslibrary's, regenerated with an added f projector that was set by agreement with VASP.", "The gap in r²SCAN is typically 20 to 30% too narrow, by our tests."], "values": {"electron_mass_mₑ": 0.35, "electron_masses_by_direction_mₑ": {"in the ab plane": 0.3, "along c": 0.57}, "electron_density_of_states_mass_mₑ": 0.36, "effective_density_of_conduction_states_at_300_K_per_cm3": 5.5e+18, "conduction_bottom_at": "zone-boundary point k = (0, 0, 1)", "distance_to_the_next_conduction_band_eV": 2.59, "hole_mass_mₑ": 0.68, "hole_masses_by_direction_mₑ": {"in the ab plane": 0.46, "along c": 27}, "hole_density_of_states_mass_mₑ": 2.3, "effective_density_of_valence_states_at_300_K_per_cm3": 8.9e+19, "valence_top_at": "Γ", "distance_to_the_next_valence_band_eV": 0.0}, "structure": {"cell": {"a": 3.711, "c": 12.541}, "sites": [["Nd", "2a", 0, 0, 0], ["Nd", "2a", 0, 0, 0.2881], ["Al", "2a", 0, 0, 0.6504], ["O", "2a", 0, 0, 0.4788], ["O", "4b", 0, 0.5, 0.1382], ["N", "2a", 0, 0, 0.811]], "relaxed_in": "r²SCAN", "starting_structure": "a measured one from the Crystallography Open Database"}, "ground_state": {"method": "r²SCAN", "program": "our DFT code", "energy_above_hull_meV_per_atom": 22, "magnetic_order_without_4f_moments": "none"}, "notes_on_the_results": {"notes": ["Two bands meet at the valence top."]}, "run_times": {"this_property": ["Our DFT code, r²SCAN single point with band energies, 6 runs (7 atoms, 100 k-points): from 8 s (bands at 65 k-points) to 18 s (bands at 246 k-points) on 4 vCPUs (AMD EPYC), summing to 88 s.", "BoltzTraP2, band interpolation and Boltzmann transport (7 atoms, 3 bands, 712 irreducible k-points): 37 s on 4 vCPUs (AMD EPYC).", "Together these used 8.3 vCPU-minutes."]}}